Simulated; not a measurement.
{"formula": "Nd2Mo2O7", "space_group": "I4_1/a", "property": "phonon spectrum", "method": {"name": "harmonic phonons by finite displacements in r²SCAN+U", "program": "Our DFT code for the forces and phonopy 4.13 for the interpolation, with our own scripts for the force constants and sums", "known_error": "In our tests of r²SCAN on magnetic insulators, mostly with a U, the highest optical frequency at Γ, without any longitudinal shift, was typically 1% from the measured one and at worst 35% (17 crystals), and the entropy, which lacks the spins' part, up to 22% too low (4)."}, "notes": ["The force constants are from frozen waves at 4 distinct wavevectors, on a superlattice that is at least 14 Å across.", "The LO–TO splitting is from Born charges and ε∞ found by perturbation theory in our DFT code with PBEsol+U, on the crystal as relaxed in PBEsol+U, with a U of 4.38 eV on Mo, so the longitudinal modes and the highest frequency are less sure than the rest.", "The sums over the modes are given whether or not the crystal survives to each temperature, and leave out anharmonicity, thermal expansion and the spins' part.", "The sums also lack the part of the 4f electrons that are held in the core.", "An instability between the calculated wavevectors could be missed, as could a weak one to a uniform strain.", "The Debye temperature is that of a Debye spectrum with the same mean frequency, and can lie far from the usual one, which rests on the sound waves.", "The dispersion's lines are in the reciprocal axes of the conventional cell, and run from Γ up to the wave that doubles the primitive cell. A point with * is interpolated, which is least sure for the lowest branches, and can make a real mode imaginary. At ζ = 0 the longitudinal modes have their shift for that direction.", "Wavevectors q are in the reciprocal axes of the conventional cell.", "Our tests of these vibrations against measurement had no crystal with a partly filled 4f shell in the core.", "The remaining notes are on the crystal's structure and ground state.", "Nd is calculated as trivalent, with its 4f electrons held in the core, so their moment and levels are left out. Its PAW file is pslibrary's, regenerated with an added f projector that was set by agreement with VASP.", "The gap in r²SCAN+U may be too narrow, but a U on Mo or W can also open a gap in a crystal that is really a metal.", "r²SCAN+U can choose the wrong magnetic order, or give one to a crystal that really has none.", "With a U, an order of the d orbitals can distort a crystal far more than it really does."], "caution": "Some of these results are doubtful; see the notes after them.", "structure": {"origin_choice": 2, "cell": {"a": 7.445, "c": 10.508}, "sites": [["Nd", "8c", 0, 0, 0], ["Mo", "8d", 0, 0, 0.5], ["O", "4a", 0, 0.25, 0.125], ["O", "8e", 0, 0.25, 0.4189], ["O", "16f", 0.2063, 0.0412, 0.6318]], "relaxed_in": "r²SCAN+U (U = 2.7 eV on Mo)", "starting_structure": "a calculated one from the Materials Project"}, "values": {"has_imaginary_modes": false, "highest_frequency_cm-1": 708, "optical_frequencies_at_gamma_cm-1": [49, 49, 53, 85, 86, 108, 108, 109, 135, 135, 137, 156, 156, 162, 193, 216, 230, 230, 233, 233, 242, 249, 259, 280, 280, 296, 297, 298, 305, 305, 313, 317, 317, 324, 357, 363, 386, 386, 393, 399, 408, 408, 420, 421, 428, 428, 441, 490, 498, 498, 507, 527, 527, 557, 558, 561, 561, 561, 561, 574, 695, 697, 697], "frequencies_at_zone_boundary_cm-1": {"q = (1/2, 0, 1/2)": [51, 61, 67, 67, 76, 89, 101, 119, 121, 121, 128, 137, 152, 164, 176, 176, 185, 187, 188, 208, 212, 224, 228, 233, 236, 258, 262, 266, 272, 281, 296, 302, 304, 319, 324, 334, 334, 351, 362, 376, 386, 391, 404, 408, 412, 420, 427, 430, 432, 452, 472, 476, 528, 544, 550, 552, 554, 559, 568, 572, 572, 580, 640, 698, 699, 701], "q = (1/2, 1/2, 0)": [60, 60, 73, 73, 89, 89, 112, 112, 122, 122, 142, 142, 170, 170, 183, 183, 189, 189, 192, 192, 204, 204, 210, 210, 262, 262, 265, 265, 268, 268, 284, 284, 306, 306, 326, 326, 346, 346, 365, 365, 382, 382, 403, 403, 422, 422, 431, 431, 446, 446, 469, 469, 540, 540, 555, 555, 558, 558, 570, 570, 577, 577, 670, 670, 703, 703], "q = (0, 0, 1)": [63, 63, 79, 79, 82, 82, 113, 113, 123, 123, 137, 137, 169, 169, 187, 187, 190, 190, 194, 194, 203, 203, 210, 210, 259, 259, 263, 263, 277, 277, 288, 288, 295, 295, 343, 343, 353, 353, 369, 369, 385, 385, 402, 402, 408, 408, 433, 433, 436, 436, 472, 472, 536, 536, 545, 545, 560, 560, 574, 574, 576, 576, 669, 669, 705, 705]}, "dispersion_cm-1": {"(ζ, 0, 0)": {"ζ = 0": [0, 0, 0, 49, 50, 53, 85, 86, 108, 109, 120, 135, 137, 142, 156, 160, 162, 193, 216, 230, 233, 233, 241, 242, 249, 259, 280, 281, 296, 297, 298, 305, 313, 315, 317, 317, 324, 357, 363, 386, 393, 399, 408, 408, 420, 421, 422, 428, 441, 472, 490, 498, 507, 527, 527, 557, 558, 558, 561, 561, 561, 575, 642, 695, 697, 697], "ζ = 1/2*": [55, 61, 63, 71, 77, 87, 100, 116, 121, 131, 136, 140, 149, 159, 163, 172, 179, 188, 204, 205, 218, 223, 224, 232, 234, 257, 267, 271, 274, 275, 290, 305, 309, 316, 323, 331, 344, 347, 364, 377, 377, 396, 401, 406, 408, 422, 431, 432, 440, 441, 474, 477, 527, 539, 551, 552, 555, 561, 569, 572, 573, 576, 648, 688, 699, 705], "ζ = 1": [63, 63, 79, 79, 82, 82, 113, 113, 123, 123, 137, 137, 169, 169, 187, 187, 190, 190, 194, 194, 203, 203, 210, 210, 259, 259, 263, 263, 277, 277, 288, 288, 295, 295, 343, 343, 353, 353, 369, 369, 385, 385, 402, 402, 408, 408, 433, 433, 436, 436, 472, 472, 536, 536, 545, 545, 560, 560, 574, 574, 576, 576, 669, 669, 705, 705]}, "(ζ, ζ, 0)": {"ζ = 0": [0, 0, 0, 49, 50, 53, 85, 86, 108, 109, 120, 135, 137, 142, 156, 160, 162, 193, 216, 230, 233, 233, 241, 242, 249, 259, 280, 281, 296, 297, 298, 305, 313, 315, 317, 317, 324, 357, 363, 386, 393, 399, 408, 408, 420, 421, 422, 428, 441, 472, 490, 498, 507, 527, 527, 557, 558, 558, 561, 561, 561, 575, 642, 695, 697, 697], "ζ = 1/4*": [48, 51, 59, 61, 62, 84, 99, 103, 119, 120, 134, 136, 140, 160, 161, 162, 167, 193, 204, 213, 221, 225, 228, 238, 245, 253, 265, 282, 285, 286, 292, 296, 304, 310, 324, 327, 333, 356, 360, 372, 389, 397, 401, 410, 415, 422, 426, 431, 443, 448, 482, 482, 531, 531, 543, 552, 561, 562, 563, 564, 571, 578, 650, 690, 698, 701], "ζ = 1/2": [60, 60, 73, 73, 89, 89, 112, 112, 122, 122, 142, 142, 170, 170, 183, 183, 189, 189, 192, 192, 204, 204, 210, 210, 262, 262, 265, 265, 268, 268, 284, 284, 306, 306, 326, 326, 346, 346, 365, 365, 382, 382, 403, 403, 422, 422, 431, 431, 446, 446, 469, 469, 540, 540, 555, 555, 558, 558, 570, 570, 577, 577, 670, 670, 703, 703]}, "(0, 0, ζ)": {"ζ = 0": [0, 0, 0, 49, 49, 53, 85, 90, 108, 108, 124, 135, 135, 144, 156, 156, 162, 201, 216, 230, 230, 233, 233, 246, 249, 259, 280, 280, 296, 297, 298, 305, 305, 313, 317, 317, 324, 357, 386, 386, 393, 399, 408, 408, 420, 421, 423, 428, 428, 469, 490, 498, 498, 527, 527, 557, 558, 561, 561, 561, 561, 575, 639, 695, 697, 697], "ζ = 1/2*": [45, 45, 61, 61, 64, 87, 97, 101, 116, 116, 136, 136, 143, 158, 158, 158, 176, 196, 207, 207, 215, 228, 228, 236, 249, 263, 271, 271, 277, 281, 283, 302, 302, 312, 334, 334, 338, 362, 379, 379, 380, 393, 407, 407, 409, 418, 430, 431, 431, 442, 480, 480, 521, 536, 536, 554, 560, 560, 568, 569, 569, 577, 645, 691, 702, 702], "ζ = 1": [63, 63, 79, 79, 82, 82, 113, 113, 123, 123, 137, 137, 169, 169, 187, 187, 190, 190, 194, 194, 203, 203, 210, 210, 259, 259, 263, 263, 277, 277, 288, 288, 295, 295, 343, 343, 353, 353, 369, 369, 385, 385, 402, 402, 408, 408, 433, 433, 436, 436, 472, 472, 536, 536, 545, 545, 560, 560, 574, 574, 576, 576, 669, 669, 705, 705]}}, "density_of_states": {"bin_width_cm-1": 40, "percent_of_modes": [0, 7, 6, 8, 8, 8, 8, 7, 6, 7, 9, 4, 1, 8, 7, 0, 2, 4]}, "mean_frequency_cm-1": 330, "mean_frequency_by_element_cm-1": {"Nd": 128, "Mo": 236, "O": 414}, "debye_temperature_of_the_mean_frequency_K": 633, "widest_gap_cm-1": 59, "branch_groups": [{"branches": 62, "range_cm-1": [0, 580], "kinetic_energy_percent": {"O": 62, "Nd": 19, "Mo": 19}}, {"branches": 4, "range_cm-1": [639, 708], "kinetic_energy_percent": {"O": 96}}], "zero_point_energy_meV_per_atom": 61.3, "vibrational_free_energy_meV_per_atom": {"50 K": 61, "100 K": 59, "200 K": 49, "298 K": 31, "600 K": -60, "1000 K": -238}, "vibrational_entropy_J_per_K_mol_atoms": {"50 K": 1.6, "100 K": 5.5, "200 K": 13.8, "298 K": 21.0, "600 K": 36.3, "1000 K": 48.5}, "isochoric_heat_capacity_J_per_K_mol_atoms": {"50 K": 3.3, "100 K": 8.3, "200 K": 15.9, "298 K": 19.7, "600 K": 23.4, "1000 K": 24.4}, "isochoric_specific_heat_at_298_K_J_per_g_K": 0.366, "mean_on_site_force_constant_N_per_m": {"Nd": 200, "Mo": 389, "O": 183}, "rms_displacement_along_one_axis_at_298_K_Å": {"Nd": 0.082, "Mo": 0.055, "O": 0.077}, "rms_displacement_along_one_axis_at_0_K_Å": {"Nd": 0.035, "Mo": 0.031, "O": 0.055}, "rms_displacement_by_axis_at_298_K_Å": {"Nd": {"c": 0.082, "perpendicular to c": 0.082}, "Mo": {"c": 0.055, "perpendicular to c": 0.056}, "O": {"c": 0.076, "perpendicular to c": 0.077}}}, "ground_state": {"method": "r²SCAN+U", "program": "our DFT code", "energy_above_hull_meV_per_atom": 0, "magnetic_order_without_4f_moments": "ferromagnetic"}, "notes_on_the_results": {"notes": ["The optical frequencies at Γ are without the shift of the longitudinal modes, which takes none above the highest.", "The zone's boundary is listed only where a wave doubles the cell. The softest mode there has 99% of its kinetic energy on Nd. Nd moves furthest.", "The forces are those of its calculated ferromagnetic order at 0 K.", "Its d or f orbitals are ordered, and how its modes split depends on which of their states the search found.", "The remaining notes are on the crystal's structure and ground state.", "The crystal's relaxation began in space group Fd-3m with 22 atoms in the primitive cell, and didn't keep that symmetry.", "The gap depends on the magnetic order: on the k-points of the final runs in r²SCAN+U, an order with opposed spins at +15.4 meV per Mo has a gap about 0.3 eV wider than the given order's."]}, "run_times": {"this_property": ["Our DFT code, r²SCAN+U single point, 84 runs (spin-polarised): from 19 s (22 atoms, 6×6×6 k-mesh) to 4.7 min (44 atoms, 108 k-points) on 16 vCPUs, summing to 4.4 h.", "Our DFT code, PBEsol+U single point, 5 runs (22 atoms, spin-polarised): from 10 s (16 k-points, light settings) to 58 s (128 k-points) on 4 vCPUs (AMD EPYC), summing to 2.0 min.", "Our DFT code, PBEsol+U search for the lowest filling of the orbitals, 2 runs (22 atoms, 2×2×2 k-mesh, spin-polarised, light settings): 8 to 86 s each on 4 vCPUs (AMD EPYC).", "Our DFT code, PBEsol+U relaxation, 2 runs (22 atoms, spin-polarised): 31 s (5×5×5 k-mesh, 2 steps) and 59 s (4×4×4 k-mesh, 7 steps) on 16 vCPUs (AMD EPYC).", "Our DFT code, PBEsol+U single point with band energies, 3 runs (22 atoms, 5×5×5 k-mesh, spin-polarised): from 17 s (bands at 30 k-points) to 27 s (bands at 75 k-points) on 16 vCPUs (AMD EPYC), summing to 62 s.", "Our DFT code, PBEsol+U DFPT permittivity and Born charges with their ground state (22 atoms, 75 k-points, 144-point k-mesh for the field's response in a reduced basis, spin-polarised): 5.8 min on 16 vCPUs (AMD EPYC).", "phonopy, phonon spectrum and thermal properties from given force constants (22 atoms): 10 s on 4 vCPUs (AMD EPYC).", "phonopy, phonon density of states from given force constants (22 atoms): 6 s on 4 vCPUs (AMD EPYC).", "phonopy, phonon dispersion from given force constants (22 atoms): 2 s on 4 vCPUs (AMD EPYC).", "Together these used 72 vCPU-hours."]}}